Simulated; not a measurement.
{"formula": "C32H32N6O2", "space_group": "P-1", "property": "band gap", "method": {"name": "HSE06, without phonons or spin–orbit coupling, but for the values that name the coupling", "program": "dft", "known_error": ""}, "notes": ["Coordinates of k are in the reciprocal axes of the conventional cell."], "caution": "The crystal's structure or ground state is in some doubt; see the notes after the results.", "values": {"band_gap_eV": 3.55, "gap_type": "indirect, but nearly direct", "valence_top_at": "zone-boundary point k = (0.5, 0.5, 0.5)", "conduction_bottom_at": "zone-boundary point k = (0, 0.5, −0.5)", "least_direct_gap_eV": 3.56, "least_direct_gap_at": "zone-boundary point k = (0, 0.5, −0.5)", "band_gap_with_spin_orbit_eV": 3.55}, "structure": {"cell": {"a": 8.166, "b": 9.196, "c": 9.521, "alpha": 89.04, "beta": 69.04, "gamma": 80.92}, "sites": [["C", "2i", -0.0372, 0.238, 0.1754], ["C", "2i", -0.0172, 0.1499, 0.4673], ["C", "2i", -0.032, 0.306, 0.4189], ["C", "2i", 0.0895, 0.1679, 1.0271], ["C", "2i", 0.1658, 0.9194, 0.4756], ["C", "2i", 0.1516, 0.0679, 0.4424], ["C", "2i", 0.0948, 0.4485, 0.1986], ["C", "2i", 0.1781, 0.1604, 0.7701], ["C", "2i", 0.2239, 0.0513, 0.0227], ["C", "2i", 0.2567, 0.4904, 0.2182], ["C", "2i", 0.3153, 0.0447, 0.7543], ["C", "2i", 0.3142, 0.6223, 0.1626], ["C", "2i", 0.3383, 0.9886, 0.8841], ["C", "2i", 0.4452, 0.4402, 0.7482], ["C", "2i", 0.4659, 0.6565, 0.1786], ["C", "2i", 0.5125, 0.5677, 0.6952], ["H", "2i", 0.1001, 0.8476, 0.7548], ["H", "2i", -0.0187, 0.5382, 0.2484], ["H", "2i", 0.142, 0.6833, 0.8448], ["H", "2i", 0.036, 0.3711, 0.4692], ["H", "2i", 0.1728, 0.6409, 0.5428], ["H", "2i", 0.1566, 0.2066, 0.6712], ["H", "2i", 0.1176, 0.447, 0.078], ["H", "2i", 0.2969, 0.8574, 0.4575], ["H", "2i", 0.2383, 0.6946, 0.1085], ["H", "2i", 0.2363, 1.0126, 0.1274], ["H", "2i", 0.2895, 0.2273, 0.3516], ["H", "2i", 0.3267, 0.4167, 0.7327], ["H", "2i", 0.4032, 0, 0.644], ["H", "2i", 0.4489, 0.6467, 0.6367], ["H", "2i", 0.4451, 0.8984, 0.8754], ["H", "2i", 0.5147, 0.7576, 0.1358], ["O", "2i", 0.3027, 0.1272, 0.3933], ["N", "2i", 0.0669, 0.222, 0.9031], ["N", "2i", 0.0559, 0.3062, 0.2552], ["N", "2i", 0.3424, 0.3976, 0.2878]], "relaxed_in": "r²SCAN+rVV10", "starting_structure": "a measured one from the Crystallography Open Database"}, "ground_state": {"method": "r²SCAN+rVV10", "program": "dft", "energy_above_hull_meV_per_atom": 197, "band_gap_eV": 2.68, "magnetic_order": "none"}, "notes_on_the_results": {"notes": ["Spin–orbit coupling doesn't change the gap in r²SCAN on this structure, and so is taken not to change HSE06's.", "The remaining notes are on the crystal's structure and ground state.", "The crystal's relaxation moved far from the starting structure.", "Its volume ends 5% smaller than in the measured structure from which it began. The calculation leaves out thermal and zero-point expansion."]}, "run_times": {"this_property": ["HSE06 single point with band energies (72 atoms, 18 k-points, bands at 7 k-points): 66 s on 32 vCPUs (Intel Xeon).", "r²SCAN single point, 2 runs (72 atoms): 16 s (18 k-points) and 36 s (75 k-points) on 16 vCPUs (Intel Xeon).", "r²SCAN single point with band energies, 2 runs (72 atoms, 18 k-points): 35 s (bands at 78 k-points) and 44 s (bands at 59 k-points) on 16 vCPUs (Intel Xeon).", "r²SCAN+SOC single point with band energies (72 atoms, 18 k-points, with a search for the band edges over many further k-points): 44 s on 16 vCPUs (Intel Xeon).", "Together these used 82 vCPU-minutes.", "Of these, the runs added for a study of the band edges with spin–orbit coupling (methods run: r²SCAN, r²SCAN+SOC) used 47 vCPU-minutes.", "A calculation may also rest on runs that weren't added for it."]}}